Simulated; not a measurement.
{"formula": "TmWO4Cl", "space_group": "P-1", "property": "band gap", "method": {"name": "HSE06, without phonons or spin–orbit coupling, but for the values that name the coupling", "program": "our DFT code"}, "notes": ["HSE06's band edges were sought on its k-mesh, at points where the ground state's bands lie at or near their edges, and where its own levels pointed to a narrower gap. So a place that symmetry doesn't fix is usually taken from those bands, and is only rough.", "Real 4f levels can lie within the gap, and absorb light below it.", "Coordinates of k are in the reciprocal axes of the conventional cell.", "The remaining notes are on the crystal's structure and ground state.", "Tm is calculated as trivalent, with its 4f electrons held in the core, so their moment and levels are left out. Its PAW file is pslibrary's, regenerated with an added f projector that was set by agreement with VASP.", "Tm's empty 4f level may really lie below the conduction band, and narrow the gap.", "The ground state's values with spin–orbit coupling are our DFT code's without it, plus the changes that VASP finds in r²SCAN, since our DFT code can't add it with our PAW files that hold 4f electrons in the core."], "values": {"band_gap_eV": 4.73, "gap_type": "indirect", "valence_top_at": "zone-boundary point k = (0, 0.5, 0)", "conduction_bottom_at": "zone-boundary point k = (0, 0, 0.5)", "least_direct_gap_eV": 5.01, "least_direct_gap_at": "near k = (0.18, −0.23, 0.02)", "band_gap_with_spin_orbit_eV": 4.68, "least_direct_gap_with_spin_orbit_eV": 4.95}, "structure": {"cell": {"a": 5.904, "b": 6.513, "c": 6.859, "alpha": 73.71, "beta": 76.99, "gamma": 70.55}, "sites": [["Tm", "2i", 0.2419, 0.2024, 0.3687], ["W", "2i", 0.3817, 0.3553, 0.7646], ["O", "2i", 0.092, 0.5194, 0.6991], ["O", "2i", 0.3581, 0.2526, 0.0321], ["O", "2i", 0.4195, 0.4752, 0.3108], ["O", "2i", 0.4759, 0.1288, 0.631], ["Cl", "2i", -0.0005, 0.031, 0.7303]], "relaxed_in": "r²SCAN", "starting_structure": "a calculated one from the Materials Project"}, "ground_state": {"method": "r²SCAN", "program": "our DFT code", "energy_above_hull_meV_per_atom": 0, "band_gap_eV": 3.84, "band_gap_with_spin_orbit_eV": 3.79, "magnetic_order_without_4f_moments": "none"}, "notes_on_the_results": {"notes": ["The gap with spin–orbit coupling is HSE06's, less the 0.05 eV that the coupling takes from the gap in VASP's r²SCAN on this structure. That is only an estimate. The least direct gap with it is estimated in the same way. The coupling can't be added in our DFT code, since our PAW files with 4f electrons in the core are only scalar-relativistic."], "on_the_method": {"known_error": "In our tests on 35 oxides of early transition metals to which it gave over 4 eV, HSE06's gap was always wider than the measured one, mostly an edge of absorption, by 1.0 eV on average."}}, "run_times": {"this_property": ["Our DFT code, HSE06 single point with band energies (14 atoms, 24 k-points, bands at 8 k-points): 2.9 min on 16 vCPUs (Intel Xeon)."]}}